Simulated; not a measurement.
{"formula": "YIn(PO4)2", "space_group": "I-4m2", "property": "Seebeck coefficient against doping and temperature", "of": {"carriers": "electrons"}, "method": {"name": "Boltzmann equation at a constant relaxation time, on HSE06's bands with spin–orbit coupling, as our own script fitted them to its levels and r²SCAN's", "program": "The DFT code and BoltzTraP2 26.3.1", "known_error": "In our only tests with gaps over 1 eV in r²SCAN, on three oxides and TiCoSb, whose gaps reach 2.2 eV, it fell short of all 14 measured coefficients, typically by a third."}, "notes": ["BoltzTraP2 interpolated the bands from 95 k-points that symmetry leaves distinct, and misses further points near the edges by about 1 meV.", "Each mass is that of one parabolic band with as many electrons and the same conductivity or Seebeck coefficient.", "The values without an axis are for grains of all orientations side by side.", "While one sign of carrier conducts, the coefficient depends on how the relaxation time changes with energy, and not on its length. The second set of values has scattering in proportion to the density of states, which in doped crystals missed measurements by more, nearly always falling short, and sometimes had the wrong sign.", "The highest power factor is sought among the dopings of 10¹⁷ to 10²¹ per cm³ that give the coefficient the carriers' own sign, and leave the Fermi level within 0.5 eV of the gap.", "Doping only moves the Fermi level in the static crystal's bands, which is crude at 10²¹ per cm³. Phonon drag and polarons are left out, and whether the crystal can be so doped or so heated isn't calculated.", "The remaining notes are on the crystal's structure and ground state.", "The gap in r²SCAN is typically 20 to 30% too narrow, by our tests."], "caution": "Some of these results are doubtful; see the notes after them.", "structure": {"cell": {"a": 6.817, "c": 5.949}, "sites": [["Y", "2a", 0, 0, 0], ["In", "2c", 0, 0.5, 0.25], ["P", "2b", 0, 0, 0.5], ["P", "2d", 0, 0.5, 0.75], ["O", "8i", 0.1774, 0, 0.6614], ["O", "8i", 0.3258, 0, 0.085]], "relaxed_in": "r²SCAN", "starting_structure": "a calculated one, made by putting other elements into a structure from the Materials Project or the Crystallography Open Database and relaxing it with the learned potential PET-OMat"}, "values": {"net_doping_per_cm3": [1e+18, 1e+19, 1e+20, 1e+21], "seebeck_coefficient_microvolt_per_K": {"300 K": [-412, -221, -74, null], "600 K": [-504, -308, -133, null], "900 K": [-560, -364, -179, -65]}, "seebeck_coefficient_with_scattering_by_density_of_states_microvolt_per_K": {"300 K": [-360, -175, -45, null], "600 K": [-451, -256, -88, null], "900 K": [-502, -306, -124, -2]}, "seebeck_coefficient_by_axis_microvolt_per_K": {"a": {"300 K": [-414, -222, -75, null], "600 K": [-507, -311, -136, null], "900 K": [-565, -368, -184, -71]}, "c": {"300 K": [-409, -218, -69, null], "600 K": [-496, -300, -123, null], "900 K": [-546, -348, -162, -26]}}, "conductivity_over_relaxation_time_1e18_per_ohm_m_s": {"300 K": [0.052, 0.52, 4.9, null], "600 K": [0.05, 0.49, 4.7, null], "900 K": [0.047, 0.47, 4.5, 32]}, "conductivity_over_relaxation_time_by_axis_1e18_per_ohm_m_s": {"a": {"300 K": [0.058, 0.58, 5.5, null], "600 K": [0.056, 0.56, 5.4, null], "900 K": [0.054, 0.54, 5.2, 42]}, "c": {"300 K": [0.04, 0.39, 3.5, null], "600 K": [0.036, 0.36, 3.2, null], "900 K": [0.032, 0.32, 2.9, 14]}}, "fermi_level_above_the_conduction_band_bottom_eV": {"300 K": [-0.06, 0.01, 0.14, null], "600 K": [-0.17, -0.05, 0.12, null], "900 K": [-0.31, -0.13, 0.09, 0.5]}, "conductivity_mass_in_electron_masses": {"300 K": [0.54, 0.54, 0.58, null], "600 K": [0.57, 0.57, 0.6, null], "900 K": [0.6, 0.61, 0.63, 0.87]}, "seebeck_mass_in_electron_masses": {"300 K": [0.53, 0.53, 0.55, null], "600 K": [0.54, 0.55, 0.56, null], "900 K": [0.56, 0.56, 0.57, 0.74]}, "highest_power_factor_over_relaxation_time_1e10_W_per_m_K2_s": {"300 K": 3.0, "600 K": 8.3, "900 K": 15}, "doping_at_that_power_factor_per_cm3": {"300 K": 4e+19, "600 K": 1e+20, "900 K": 2e+20}, "seebeck_coefficient_at_that_power_factor_microvolt_per_K": {"300 K": -130, "600 K": -136, "900 K": -131}, "gap_of_these_bands_eV": 5.29}, "ground_state": {"method": "r²SCAN", "program": "dft", "energy_above_hull_meV_per_atom": 28, "magnetic_order": "none"}, "notes_on_the_results": {"notes": ["The bands are r²SCAN's, corrected by a fit to HSE06's own levels at 54 k-points. Near the edges the fit misses a point that is left out of it by about 1 meV, on average.", "The bands have a gap of 5.29 eV, against a gap of 4.14 eV in r²SCAN with spin–orbit coupling.", "Within 0.3 eV of their bottom, the conduction bands have minima at Γ (one valley).", "A null Seebeck coefficient at one doping is where the Fermi level would lie over 0.5 eV beyond the gap, which wasn't calculated."]}, "run_times": {"this_property": ["r²SCAN+SOC single point with band energies, 3 runs (12 atoms, 4×4×4 k-mesh): from 6 s (bands at 19 k-points) to 10 s (bands at 65 k-points) on 16 vCPUs (AMD EPYC), summing to 24 s.", "r²SCAN+SOC single point with band energies, 2 runs (12 atoms, 4×4×4 k-mesh): 15 s (bands at 3 k-points) and 18 s (bands at 9 k-points) on 4 vCPUs (Intel Xeon).", "Gaussian-process model of a hybrid's correction to the bands, 3 runs: 1 to 2 s each on 4 vCPUs, summing to 5 s.", "HSE06+SOC single point with band energies, 2 runs (12 atoms, 32 k-points, light settings): 63 s (bands at 20 k-points) and 64 s (bands at 25 k-points) on 16 vCPUs (AMD EPYC).", "BoltzTraP2, band interpolation and Boltzmann transport (12 atoms, 14 bands, 95 irreducible k-points): 10 s on 4 vCPUs (AMD EPYC).", "BoltzTraP2, band interpolation and search for valleys (12 atoms, 14 bands, 95 irreducible k-points): 3 s on 4 vCPUs (AMD EPYC).", "Together these used 44 vCPU-minutes."]}}